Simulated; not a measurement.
{"formula": "Hf6FeBi2", "space_group": "P-62m", "property": "altermagnetism and spin splitting", "method": {"name": "r²SCAN", "program": "dft", "known_error": "Its classing of a given order agreed with a second analysis for all 137 antiferromagnets in our tests, so it is as sure as the calculated order and structure."}, "notes": ["The values leave out spin–orbit coupling.", "The remaining notes are on the crystal's structure and ground state.", "r²SCAN puts the magnetic metals Cr, Fe and Co too low in energy beside many of their compounds, so one that has been made can seem unstable, most of all where that element is among its competing phases.", "r²SCAN can give a metal moments that are too large, or that the real one lacks, and can choose the wrong order."], "caution": "The crystal's structure or ground state is in some doubt; see the notes after the results.", "values": {"is_altermagnet": false, "largest_spin_moment_within_a_sphere_μB": 1.73}, "structure": {"cell": {"a": 7.809, "c": 3.653}, "sites": [["Hf", "3f", 0.3872, 0, 0], ["Hf", "3g", 0.7642, 0, 0.5], ["Fe", "1a", 0, 0, 0], ["Bi", "2d", "1/3", "2/3", 0.5]], "relaxed_in": "r²SCAN", "starting_structure": "a calculated one from the Open Quantum Materials Database"}, "ground_state": {"method": "r²SCAN", "program": "dft", "energy_above_hull_meV_per_atom": 14, "magnetic_order": "antiferromagnetic", "kind_of_order_is_decided_in_this_method": false}, "notes_on_the_results": {"notes": ["In the calculated order, spins are parallel out to 7.31 Å, and opposed in 2/3 of the Fe–Fe pairs at 7.81 Å and in 2/3 at 8.62 Å. The real crystal's pattern can be another.", "It isn't an altermagnet, since a translation takes one spin's atoms to the other's, which makes the two spins' bands the same at every k-point. None of the orders that were searched is one.", "The remaining notes are on the crystal's structure and ground state.", "The magnetic order is undecided, since the lowest states are too close to rank with confidence.", "In its magnetic order, a distortion strains the crystal by up to 0.2% and shifts atoms by up to 0.04 Å, which is averaged out in the structure that is given."]}}